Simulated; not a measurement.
{"formula": "C12H18IN", "space_group": "P2_1", "property": "relaxed structure and formation energy", "method": {"name": "r²SCAN+rVV10", "program": "dft", "known_error": "On molecular and organic crystals with hydrogen in our tests, none with a Hubbard U, it put 14 formation energies 0.1 eV per atom below their measured enthalpies, and made volumes 5% too small, on average. Its competing phases and elements may have used any of our builds. Put on one zero, their energies agreed within 0.13 meV per atom in nine of ten, but about one magnetic run in fifty ended in another state."}, "notes": ["The values with spin–orbit coupling rest on a further run, with no atom moved. All the others leave it out.", "The hull is built from a list of measured and predicted phases of these elements, in the same method. Most of those were relaxed by a learned potential and then loosely by DFT, which in a few left the potential's cell as it was.", "The formation energy leaves out zero-point energy, which matters with so much hydrogen.", "The cohesive energy is relative to free atoms, and not to free molecules.", "An organic compound can lie far above the hull and still keep, since its bonds change only over high barriers.", "The groups are judged by their atoms' distances, and leave out bonds to metals.", "A label such as C1 counts that element's sites, in the structure's order.", "The formation energy is relative to graphite, H₂ molecules, N₂ molecules and solid I₂.", "Our list of phases has no other structure of this formula, so none was compared.", "In a crystal of molecules, the gap in r²SCAN+rVV10 was typically 35 to 45% narrower than by G₀W₀ in our tests.", "With spin–orbit coupling a gap in r²SCAN+rVV10 is usually too narrow, so it needn't be nearer the real one than the gap without."], "values": {"formation_energy_eV_per_atom": -0.108, "energy_above_hull_meV_per_atom": 126, "cohesive_energy_eV_per_atom": 4.51, "band_gap_eV": 3.71, "gap_is_direct": false, "least_direct_gap_eV": 3.72, "density_g_per_cm3": 1.65, "volume_Å3_per_atom": 9.55, "magnetic_order": "none", "formation_energy_with_spin_orbit_eV_per_atom": -0.108, "band_gap_with_spin_orbit_eV": 3.48, "least_direct_gap_with_spin_orbit_eV": 3.49, "covalent_groups_of_non_metals_per_formula_unit": {"C12H18N": 1}, "dimensions_of_bonding": 0, "is_polar": true, "nearest_neighbours_Å": {"C–H": 1.08, "C–C": 1.38, "C–N": 1.49, "H–I": 2.84}, "neighbours": {"C1 and C2": "3 H at 1.09 Å and 1 N at 1.49 to 1.50 Å", "C3": "2 H at 1.09 and 1.10 Å (109° apart), 1 C at 1.50 Å and 1 N at 1.52 Å (C–C–N 102°)", "C4": "2 H at 1.09 Å (107° apart) and 2 C at 1.52 Å (C–C–C 111°)", "C5": "1 H at 1.09 Å, 2 C at 1.50 and 1.52 Å and 1 N at 1.54 Å", "C6, C7, C9 and C10": "1 H at 1.08 Å and 2 C at 1.38 to 1.39 Å (C–C–C 118 to 121°)", "C8": "3 H at 1.09 Å and 1 C at 1.52 Å", "C11 and C12": "3 C at 1.38 to 1.50 Å", "H1, H2, H3, H4, H5, H6, H7, H8, H9, H10, H11, H12, H13, H14, H15, H16, H17 and H18": "1 C at 1.08 to 1.10 Å", "N": "4 C at 1.49 to 1.54 Å", "I": "1 H at 2.84 Å"}, "lowest_mixture_of_other_formulas": [{"formula": "CH4", "space_group": "I-43m", "share_of_atoms": 0.547, "formation_energy_eV_per_atom": -0.258, "structure_is_from": "the Materials Project"}, {"formula": "C", "share_of_atoms": 0.266}, {"formula": "NH4I", "space_group": "P4/nmm", "share_of_atoms": 0.188, "formation_energy_eV_per_atom": -0.499, "structure_is_from": "the Materials Project"}], "energy_above_that_mixture_meV_per_atom": 126}, "structure": {"cell": {"a": 8.496, "b": 7.506, "c": 9.664, "beta": 97.22}, "sites": [["C", "2a", 0.0283, 0, 0.1341], ["C", "2a", 0.1318, 0.0119, 0.378], ["C", "2a", 0.2811, 0.1597, 0.2088], ["C", "2a", 0.2879, 0.7709, 0.0782], ["C", "2a", 0.2867, 0.8384, 0.2268], ["C", "2a", 0.2957, 0.6137, 0.6057], ["C", "2a", 0.2948, 0.4295, 0.5903], ["C", "2a", 0.3996, 0.6128, 0.0736], ["C", "2a", 0.4263, 0.3282, 0.643], ["C", "2a", 0.4284, 0.7016, 0.6727], ["C", "2a", 0.4403, 0.1007, 0.2769], ["C", "2a", 0.4419, 0.9156, 0.2905], ["H", "2a", 0.0381, 0.6188, 0.8435], ["H", "2a", 0.0378, 0.3798, 0.8466], ["H", "2a", 0.056, 1.0035, 0.0271], ["H", "2a", 0.0596, 0.8956, 0.3934], ["H", "2a", 0.0646, 0.1341, 0.386], ["H", "2a", 0.1676, 0.7294, 0.0384], ["H", "2a", 0.1922, 0.6906, 0.5651], ["H", "2a", 0.1909, 0.3645, 0.5363], ["H", "2a", 0.2383, 0.0122, 0.453], ["H", "2a", 0.231, 0.2781, 0.2524], ["H", "2a", 0.2399, 0.7341, 0.2893], ["H", "2a", 0.2761, 0.1768, 0.0958], ["H", "2a", 0.3206, 0.8776, 0.01], ["H", "2a", 0.3694, 0.5074, 0.1438], ["H", "2a", 0.3892, 0.5581, 0.9681], ["H", "2a", 0.4249, 0.1846, 0.6311], ["H", "2a", 0.4271, 0.8453, 0.6842], ["H", "2a", 0.4765, 0.1495, 0.8953], ["N", "2a", 0.1772, 0.0016, 0.2333], ["I", "2a", 0.0587, 0.0135, 0.7332]], "relaxed_in": "r²SCAN+rVV10", "before_relaxation": {"source": "a measured one from the Crystallography Open Database", "space_group": "P2_1", "cell": {"a": 8.639, "b": 7.619, "c": 9.731, "beta": 97.22}, "sites": [["C", "2a", 0.0303, 0, 0.1362], ["C", "2a", 0.1355, 0.0085, 0.3784], ["C", "2a", 0.277, 0.1593, 0.208], ["C", "2a", 0.2859, 0.7729, 0.0778], ["C", "2a", 0.2883, 0.842, 0.2263], ["C", "2a", 0.298, 0.6093, 0.6138], ["C", "2a", 0.3006, 0.4287, 0.601], ["C", "2a", 0.3941, 0.6157, 0.0726], ["C", "2a", 0.4296, 0.33, 0.652], ["C", "2a", 0.4312, 0.6975, 0.674], ["C", "2a", 0.4394, 0.0938, 0.2745], ["C", "2a", 0.4394, 0.9124, 0.288], ["H", "2a", 0.03, 0.6056, 0.8487], ["H", "2a", 0.0309, 0.3956, 0.8469], ["H", "2a", 0.0545, 0.9984, 0.0404], ["H", "2a", 0.0694, 0.9077, 0.3942], ["H", "2a", 0.0782, 0.1175, 0.3901], ["H", "2a", 0.1781, 0.7382, 0.0412], ["H", "2a", 0.2061, 0.6732, 0.5818], ["H", "2a", 0.211, 0.3705, 0.5558], ["H", "2a", 0.2303, 0.0057, 0.4452], ["H", "2a", 0.2433, 0.2652, 0.2552], ["H", "2a", 0.2559, 0.7459, 0.2865], ["H", "2a", 0.2753, 0.1837, 0.1079], ["H", "2a", 0.3187, 0.8676, 0.0181], ["H", "2a", 0.359, 0.5198, 0.1283], ["H", "2a", 0.3921, 0.5767, 0.9764], ["H", "2a", 0.4267, 0.2056, 0.6451], ["H", "2a", 0.4344, 0.8219, 0.6799], ["H", "2a", 0.4993, 0.1494, 0.8904], ["N", "2a", 0.1792, 0.0003, 0.2336], ["I", "2a", 0.0531, 0.0113, 0.7321]]}}, "measured": ["Measured at 150 K: a = 8.639 Å, b = 7.619 Å, c = 9.731 Å and β = 97.22° (Ariffin et al., Journal of the Chemical Society, Perkin Transactions 1, 1999; COD 7213133). The relaxed volume is 3.8% smaller. In the measured cell, the relaxed fractional coordinates put every atom but H within 0.11 Å of its measured place, and every H within 0.25 Å. A measured place of H is often rough, above all where it was found with X-rays, which hardly see H and put it too near the atom that it is bonded to."], "notes_on_the_results": {"notes": ["DFT reaches this structure both by itself and after a learned potential has taken the relaxation's first steps. No distortion of lower symmetry was looked for, except any that an order of spins or orbitals brings, so the crystal may be unstable against one.", "The strongest bonds, judged by their lengths, form separate C₁₂H₁₈N groups and single I atoms, and the shortest contact between those is H–H at 2.22 Å. That joins two of one kind of part, and not parts of different kinds. Between atoms other than H it is C–C at 3.56 Å.", "No moments survive from a start with parallel spins.", "The band gap is indirect, from Γ to the zone-boundary point k = (0.5, 0, −0.5). The least direct gap lies at a point near k = (0.33, 0, −0.11). Here k is in the reciprocal axes of the conventional cell."]}, "run_times": {"relaxation_and_ground_state": ["The learned potential PET-MAD, first guess at the structure, which DFT may not use (64 atoms): 27 s on 4 vCPUs (Intel Xeon).", "r²SCAN+rVV10 single point, 3 runs (64 atoms): from 9 s (12 k-points) to 19 s (18 k-points, spin-polarised) on 16 vCPUs (AMD EPYC), summing to 47 s.", "r²SCAN+rVV10 relaxation, 4 runs (64 atoms): from 17 s (12 k-points, 5 steps) to 43 s (18 k-points, 12 steps) on 16 vCPUs (AMD EPYC), summing to 1.9 min.", "r²SCAN+rVV10 single point with band energies, 2 runs (64 atoms, 18 k-points): 22 s (bands at 28 k-points) and 26 s (bands at 68 k-points) on 16 vCPUs (AMD EPYC).", "r²SCAN+rVV10+SOC single point with band energies, 2 runs (64 atoms, 12 k-points): 35 s (bands at 15 k-points) and 41 s (with a search for the band edges over many further k-points) on 16 vCPUs (AMD EPYC).", "Together these used 77 vCPU-minutes."]}}